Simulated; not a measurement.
{"formula": "PbLa3VO8", "space_group": "Cmcm", "property": "infrared spectrum", "method": {"name": "r²SCAN, from the harmonic vibrations at Γ and the Born charges", "program": "dft", "known_error": "In our tests of r²SCAN on 200 measured infrared and Raman lines of 41 crystals, half of the frequencies were within 1.6% and nine in ten within 7%, soft ones worst, but no intensity was compared with a measurement."}, "notes": ["By symmetry, the optical modes are 12Ag + 11B1g + 6B2g + 10B3g, seen in Raman spectra alone; 10B1u + 12B2u + 9B3u, seen in infrared spectra alone; and 5Au, seen in neither.", "Only a few kinds of bond are examined in naming a mode's motion, so it may also stretch others.", "The lines are at their harmonic, transverse frequencies. Stability away from Γ wasn't calculated. Intensities are areas, averaged over directions and for a mole of the formula as it's written. A relative one has the largest as 100, and is null where symmetry forbids the line. Brackets give the direction of the field that is absorbed. Only the main shares of the kinetic energy are given.", "The values leave out spin–orbit coupling.", "The remaining notes are on the crystal's structure and ground state.", "In our tests on thirteen oxides of pentavalent V, the gap in r²SCAN was from 13% narrower than the measured one to 30% wider, and more often wider."], "caution": "Some of these results are doubtful; see the notes after them.", "structure": {"cell": {"a": 5.879, "b": 17.956, "c": 7.913}, "sites": [["Pb", "4c", 0, 0.2103, 0.25], ["La", "4c", 0, 0.0067, 0.25], ["La", "8f", 0, 0.3954, 0.5115], ["V", "4c", 0, 0.8133, 0.25], ["O", "8e", 0.2577, 0, 0], ["O", "8f", 0, 0.2404, 0.5742], ["O", "8g", 0.234, 0.8727, 0.25], ["O", "8g", 0.2479, 0.118, 0.25]], "relaxed_in": "r²SCAN", "starting_structure": "a measured one from the Crystallography Open Database"}, "values": {"infrared_active_lines": 31, "strongest_line_cm-1": 789, "its_intensity_km_per_mol": 1863, "total_intensity_km_per_mol": 11817, "highest_polar_longitudinal_frequency_cm-1": 874, "lines": [{"frequency_cm-1": 57, "symmetry": "B3g", "relative_intensity": null, "raman_active": true, "kinetic_energy": "Pb 82%"}, {"frequency_cm-1": 61, "symmetry": "B1g", "relative_intensity": null, "raman_active": true, "kinetic_energy": "Pb 77%, La 18%"}, {"frequency_cm-1": 69, "symmetry": "B1u (∥ c)", "relative_intensity": 0, "raman_active": false, "kinetic_energy": "La 51%, Pb 41%"}, {"frequency_cm-1": 77, "symmetry": "B3u (∥ a)", "relative_intensity": 3, "raman_active": false, "kinetic_energy": "O 49%, Pb 35%, V 15%"}, {"frequency_cm-1": 80, "symmetry": "B1u (∥ c)", "relative_intensity": 0, "raman_active": false, "kinetic_energy": "La 65%, Pb 26%"}, {"frequency_cm-1": 84, "symmetry": "Ag", "relative_intensity": null, "raman_active": true, "kinetic_energy": "Pb 58%, La 29%"}, {"frequency_cm-1": 95, "symmetry": "B3u (∥ a)", "relative_intensity": 3, "raman_active": false, "kinetic_energy": "La 37%, Pb 31%, O 24%"}, {"frequency_cm-1": 96, "symmetry": "B3g", "relative_intensity": null, "raman_active": true, "kinetic_energy": "La 78%, O 15%"}, {"frequency_cm-1": 97, "symmetry": "B1u (∥ c)", "relative_intensity": 23, "raman_active": false, "kinetic_energy": "O 56%, V 25%", "motion": "stretches Pb–O"}, {"frequency_cm-1": 104, "symmetry": "B1g", "relative_intensity": null, "raman_active": true, "kinetic_energy": "La 74%"}, {"frequency_cm-1": 110, "symmetry": "Au", "relative_intensity": null, "raman_active": false, "kinetic_energy": "La 77%, O 23%"}, {"frequency_cm-1": 112, "symmetry": "B2g", "relative_intensity": null, "raman_active": true, "kinetic_energy": "La 95%"}, {"frequency_cm-1": 114, "symmetry": "B3g", "relative_intensity": null, "raman_active": true, "kinetic_energy": "O 56%, V 25%", "motion": "stretches Pb–O"}, {"frequency_cm-1": 115, "symmetry": "B2u (∥ b)", "relative_intensity": 0, "raman_active": false, "kinetic_energy": "La 49%, Pb 46%"}, {"frequency_cm-1": 116, "symmetry": "B1u (∥ c)", "relative_intensity": 0, "raman_active": false, "kinetic_energy": "La 90%"}, {"frequency_cm-1": 120, "symmetry": "Ag", "relative_intensity": null, "raman_active": true, "kinetic_energy": "La 40%, Pb 28%, O 19%"}, {"frequency_cm-1": 126, "symmetry": "B3g", "relative_intensity": null, "raman_active": true, "kinetic_energy": "La 90%"}, {"frequency_cm-1": 128, "symmetry": "B2u (∥ b)", "relative_intensity": 14, "raman_active": false, "kinetic_energy": "La 37%, O 31%, V 23%"}, {"frequency_cm-1": 129, "symmetry": "B1g", "relative_intensity": null, "raman_active": true, "kinetic_energy": "La 44%, O 33%, V 20%"}, {"frequency_cm-1": 135, "symmetry": "Au", "relative_intensity": null, "raman_active": false, "kinetic_energy": "O 88%", "motion": "turns VO₄ groups"}, {"frequency_cm-1": 135, "symmetry": "Ag", "relative_intensity": null, "raman_active": true, "kinetic_energy": "La 42%, O 34%, V 24%", "motion": "shifts VO₄ groups"}, {"frequency_cm-1": 138, "symmetry": "B1g", "relative_intensity": null, "raman_active": true, "kinetic_energy": "O 52%, La 24%, V 23%"}, {"frequency_cm-1": 148, "symmetry": "B2u (∥ b)", "relative_intensity": 12, "raman_active": false, "kinetic_energy": "La 66%, O 19%"}, {"frequency_cm-1": 163, "symmetry": "B3u (∥ a)", "relative_intensity": 4, "raman_active": false, "kinetic_energy": "O 75%", "motion": "turns VO₄ groups"}, {"frequency_cm-1": 173, "symmetry": "Ag", "relative_intensity": null, "raman_active": true, "kinetic_energy": "La 95%"}, {"frequency_cm-1": 174, "symmetry": "B3g", "relative_intensity": null, "raman_active": true, "kinetic_energy": "O 59%, La 27%"}, {"frequency_cm-1": 175, "symmetry": "B1u (∥ c)", "relative_intensity": 3, "raman_active": false, "kinetic_energy": "O 70%, V 16%", "motion": "turns VO₄ groups"}, {"frequency_cm-1": 176, "symmetry": "B2g", "relative_intensity": null, "raman_active": true, "kinetic_energy": "O 96%", "motion": "turns VO₄ groups"}, {"frequency_cm-1": 179, "symmetry": "B1g", "relative_intensity": null, "raman_active": true, "kinetic_energy": "O 62%, La 33%", "motion": "stretches La–O"}, {"frequency_cm-1": 187, "symmetry": "B2u (∥ b)", "relative_intensity": 2, "raman_active": false, "kinetic_energy": "La 84%"}, {"frequency_cm-1": 190, "symmetry": "B3u (∥ a)", "relative_intensity": 0, "raman_active": false, "kinetic_energy": "La 75%, O 25%"}, {"frequency_cm-1": 196, "symmetry": "Ag", "relative_intensity": null, "raman_active": true, "kinetic_energy": "La 89%"}, {"frequency_cm-1": 209, "symmetry": "B3g", "relative_intensity": null, "raman_active": true, "kinetic_energy": "La 77%, O 16%"}, {"frequency_cm-1": 241, "symmetry": "B1g", "relative_intensity": null, "raman_active": true, "kinetic_energy": "O 96%", "motion": "stretches La–O"}, {"frequency_cm-1": 249, "symmetry": "B3u (∥ a)", "relative_intensity": 23, "raman_active": false, "kinetic_energy": "O 84%", "motion": "stretches La–O"}, {"frequency_cm-1": 254, "symmetry": "B2g", "relative_intensity": null, "raman_active": true, "kinetic_energy": "O 100%", "motion": "stretches La–O"}, {"frequency_cm-1": 269, "symmetry": "B1u (∥ c)", "relative_intensity": 77, "raman_active": false, "kinetic_energy": "O 89%", "motion": "stretches La–O"}, {"frequency_cm-1": 269, "symmetry": "B1g", "relative_intensity": null, "raman_active": true, "kinetic_energy": "O 98%", "motion": "stretches La–O"}, {"frequency_cm-1": 270, "symmetry": "Au", "relative_intensity": null, "raman_active": false, "kinetic_energy": "O 89%", "motion": "stretches La–O"}, {"frequency_cm-1": 282, "symmetry": "B3u (∥ a)", "relative_intensity": 89, "raman_active": false, "kinetic_energy": "O 91%", "motion": "stretches La–O"}, {"frequency_cm-1": 290, "symmetry": "B2g", "relative_intensity": null, "raman_active": true, "kinetic_energy": "O 100%", "motion": "stretches La–O"}, {"frequency_cm-1": 292, "symmetry": "B1u (∥ c)", "relative_intensity": 5, "raman_active": false, "kinetic_energy": "O 94%", "motion": "stretches La–O"}, {"frequency_cm-1": 301, "symmetry": "B1g", "relative_intensity": null, "raman_active": true, "kinetic_energy": "O 92%"}, {"frequency_cm-1": 306, "symmetry": "B2u (∥ b)", "relative_intensity": 15, "raman_active": false, "kinetic_energy": "O 95%", "motion": "stretches La–O"}, {"frequency_cm-1": 316, "symmetry": "Au", "relative_intensity": null, "raman_active": false, "kinetic_energy": "O 100%", "motion": "stretches La–O"}, {"frequency_cm-1": 325, "symmetry": "B3u (∥ a)", "relative_intensity": 5, "raman_active": false, "kinetic_energy": "O 76%, V 24%", "motion": "bends VO₄ groups"}, {"frequency_cm-1": 340, "symmetry": "Au", "relative_intensity": null, "raman_active": false, "kinetic_energy": "O 100%", "motion": "bends VO₄ groups"}, {"frequency_cm-1": 340, "symmetry": "Ag", "relative_intensity": null, "raman_active": true, "kinetic_energy": "O 99%", "motion": "bends VO₄ groups"}, {"frequency_cm-1": 349, "symmetry": "B2u (∥ b)", "relative_intensity": 38, "raman_active": false, "kinetic_energy": "O 87%", "motion": "bends VO₄ groups"}, {"frequency_cm-1": 355, "symmetry": "B2g", "relative_intensity": null, "raman_active": true, "kinetic_energy": "O 100%", "motion": "bends VO₄ groups"}, {"frequency_cm-1": 356, "symmetry": "B3g", "relative_intensity": null, "raman_active": true, "kinetic_energy": "O 89%", "motion": "stretches La–O"}, {"frequency_cm-1": 357, "symmetry": "B1g", "relative_intensity": null, "raman_active": true, "kinetic_energy": "O 86%", "motion": "bends VO₄ groups"}, {"frequency_cm-1": 364, "symmetry": "Ag", "relative_intensity": null, "raman_active": true, "kinetic_energy": "O 79%, V 19%", "motion": "bends VO₄ groups"}, {"frequency_cm-1": 366, "symmetry": "B1u (∥ c)", "relative_intensity": 0, "raman_active": false, "kinetic_energy": "O 92%", "motion": "bends VO₄ groups"}, {"frequency_cm-1": 378, "symmetry": "B2u (∥ b)", "relative_intensity": 7, "raman_active": false, "kinetic_energy": "O 89%"}, {"frequency_cm-1": 380, "symmetry": "B2g", "relative_intensity": null, "raman_active": true, "kinetic_energy": "O 100%", "motion": "stretches La–O"}, {"frequency_cm-1": 384, "symmetry": "B3u (∥ a)", "relative_intensity": 33, "raman_active": false, "kinetic_energy": "O 96%", "motion": "stretches Pb–O"}, {"frequency_cm-1": 392, "symmetry": "Ag", "relative_intensity": null, "raman_active": true, "kinetic_energy": "O 96%", "motion": "stretches La–O"}, {"frequency_cm-1": 410, "symmetry": "B3g", "relative_intensity": null, "raman_active": true, "kinetic_energy": "O 94%", "motion": "stretches La–O"}, {"frequency_cm-1": 414, "symmetry": "B1g", "relative_intensity": null, "raman_active": true, "kinetic_energy": "O 98%"}, {"frequency_cm-1": 438, "symmetry": "B2u (∥ b)", "relative_intensity": 61, "raman_active": false, "kinetic_energy": "O 95%", "motion": "stretches La–O"}, {"frequency_cm-1": 464, "symmetry": "B3g", "relative_intensity": null, "raman_active": true, "kinetic_energy": "O 98%", "motion": "stretches La–O"}, {"frequency_cm-1": 471, "symmetry": "B2u (∥ b)", "relative_intensity": 0, "raman_active": false, "kinetic_energy": "O 96%", "motion": "stretches La–O"}, {"frequency_cm-1": 498, "symmetry": "Ag", "relative_intensity": null, "raman_active": true, "kinetic_energy": "O 96%", "motion": "stretches La–O and Pb–O"}, {"frequency_cm-1": 511, "symmetry": "B1u (∥ c)", "relative_intensity": 0, "raman_active": false, "kinetic_energy": "O 97%", "motion": "stretches La–O"}, {"frequency_cm-1": 525, "symmetry": "Ag", "relative_intensity": null, "raman_active": true, "kinetic_energy": "O 99%", "motion": "stretches La–O"}, {"frequency_cm-1": 534, "symmetry": "B2u (∥ b)", "relative_intensity": 1, "raman_active": false, "kinetic_energy": "O 95%", "motion": "stretches La–O and Pb–O"}, {"frequency_cm-1": 735, "symmetry": "B1g", "relative_intensity": null, "raman_active": true, "kinetic_energy": "O 65%, V 35%", "motion": "stretches V–O antisymmetrically"}, {"frequency_cm-1": 736, "symmetry": "B3u (∥ a)", "relative_intensity": 66, "raman_active": false, "kinetic_energy": "O 65%, V 35%", "motion": "stretches V–O antisymmetrically"}, {"frequency_cm-1": 789, "symmetry": "B1u (∥ c)", "relative_intensity": 100, "raman_active": false, "kinetic_energy": "O 60%, V 40%", "motion": "stretches V–O antisymmetrically"}, {"frequency_cm-1": 793, "symmetry": "B2u (∥ b)", "relative_intensity": 33, "raman_active": false, "kinetic_energy": "O 79%, V 21%", "motion": "stretches V–O"}, {"frequency_cm-1": 805, "symmetry": "Ag", "relative_intensity": null, "raman_active": true, "kinetic_energy": "O 81%, V 19%", "motion": "stretches V–O"}, {"frequency_cm-1": 820, "symmetry": "B3g", "relative_intensity": null, "raman_active": true, "kinetic_energy": "O 62%, V 38%", "motion": "stretches V–O antisymmetrically"}, {"frequency_cm-1": 856, "symmetry": "Ag", "relative_intensity": null, "raman_active": true, "kinetic_energy": "O 85%, V 15%", "motion": "stretches V–O"}, {"frequency_cm-1": 856, "symmetry": "B2u (∥ b)", "relative_intensity": 15, "raman_active": false, "kinetic_energy": "O 88%", "motion": "stretches V–O"}]}, "ground_state": {"method": "r²SCAN", "program": "dft", "energy_above_hull_meV_per_atom": 0, "magnetic_order": "none"}, "notes_on_the_results": {"notes": ["The second strongest line, at 282 cm⁻¹, is 89% as strong as the strongest, so a small error could make them change places.", "The Born charges, as means over directions and each element's atoms, are 2.93 for Pb, 4.17 for La, 3.84 for V and −2.41 for O. A line's dipole needn't follow from the mean Born charges, since their principal values run from −4.07 to −1.05 for O."]}, "run_times": {"this_property": ["r²SCAN DFPT Γ-point phonons, permittivity and Born charges with their ground state (26 atoms, 24 k-points, further k-points of its own for the field's response): 54 s on 16 vCPUs (AMD EPYC)."]}}